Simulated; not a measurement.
{"formula": "SrThBr6", "space_group": "Pmma", "property": "electric field gradients and quadrupole couplings", "method": {"name": "r²SCAN+rVV10", "program": "dft", "known_error": "In our tests on 74 crystals, 83 quadrupole couplings of various elements lay typically 10% from the measured ones, and within 25% four times in five, though small ones can be far off."}, "notes": ["The gradients are for atoms at rest. Vzz is the tensor's principal value of largest size. A coupling is the size of eQVzz/h, for the isotope's tabulated quadrupole moment Q (Stone, IAEA, INDC(NDS)-0833, 2021). A site's number counts its element's sites in the structure's order.", "Spin–orbit coupling is left out, which can move the gradients at and beside Th. In our tests it moved some heavy elements' by next to nothing, and Bi's in Bi₂Se₃ by over half.", "We haven't compared a gradient at Th with measurement, so the known error doesn't cover it.", "The remaining notes are on the crystal's structure and ground state.", "The gap of a halide in r²SCAN+rVV10 is typically 25 to 35% too narrow, by our tests.", "With spin–orbit coupling a gap in r²SCAN+rVV10 is usually too narrow, so it needn't be nearer the real one than the gap without."], "values": {"sites": {"Sr": {"Vzz_1e21_V_per_m2": 2.51, "asymmetry": 0.4, "isotope": "87Sr", "quadrupole_coupling_size_MHz": 18.5, "highest_NQR_line_MHz": 3.04}, "Th": {"Vzz_1e21_V_per_m2": 15.3, "asymmetry": 0.63, "isotope": "229Th", "quadrupole_coupling_size_MHz": 1148, "highest_NQR_line_MHz": 323}, "Br1": {"Vzz_1e21_V_per_m2": -20.7, "asymmetry": 0.15, "Vzz_axis": "along a", "isotope": "79Br", "quadrupole_coupling_size_MHz": 155, "highest_NQR_line_MHz": 77.7}, "Br2": {"Vzz_1e21_V_per_m2": 17.3, "asymmetry": 0.51, "Vzz_axis": "along c (towards a neighbouring Th)", "isotope": "79Br", "quadrupole_coupling_size_MHz": 129, "highest_NQR_line_MHz": 67.3}, "Br3": {"Vzz_1e21_V_per_m2": -17.2, "asymmetry": 0.12, "Vzz_axis": "at 86° to its shortest bond (to Th)", "isotope": "79Br", "quadrupole_coupling_size_MHz": 128, "highest_NQR_line_MHz": 64.3}, "Br4": {"Vzz_1e21_V_per_m2": 14.5, "asymmetry": 0.17, "Vzz_axis": "towards a neighbouring Th", "isotope": "79Br", "quadrupole_coupling_size_MHz": 108, "highest_NQR_line_MHz": 54.3}}}, "structure": {"cell": {"a": 9.215, "b": 4.387, "c": 11.785}, "sites": [["Sr", "2e", 0.25, 0, 0.2379], ["Th", "2f", 0.25, 0.5, 0.7657], ["Br", "2e", 0.25, 0, 0.592], ["Br", "2f", 0.25, 0.5, 0.0487], ["Br", "4i", 0.0672, 0, 0.8638], ["Br", "4j", 0.0491, 0.5, 0.3483]], "relaxed_in": "r²SCAN+rVV10", "starting_structure": "a calculated one from the Materials Project"}, "ground_state": {"method": "r²SCAN+rVV10", "program": "dft", "energy_above_hull_meV_per_atom": 32, "magnetic_order": "none"}, "notes_on_the_results": {"notes": ["By Löwdin's projections, Br1's p orbital along the axis of Vzz holds 1.87 electrons, and the two across it 1.71 each on average; Br2's p orbital along the axis of Vzz holds 1.73 electrons, and the two across it 1.87 each on average; Br3's p orbital along the axis of Vzz holds 1.85 electrons, and the two across it 1.70 each on average. These counts move charge from anions to cations, so they compare only between sites with like neighbours, and to about 0.03 electron. In our tests an imbalance of under 0.2 electron followed the gradient poorly."]}, "run_times": {"this_property": ["r²SCAN+rVV10 single point with electric field gradients (16 atoms, 84 k-points): 12 s on 16 vCPUs (AMD EPYC).", "r²SCAN+rVV10 single point (16 atoms, 84 k-points): 12 s on 16 vCPUs (AMD EPYC).", "Together these used 6.4 vCPU-minutes."]}}